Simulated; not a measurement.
{"title": "Co-reactant's ligand exchange, on α-cristobalite SiO₂(101) with 4.9 single silanols per nm²: first MoCl₅ binds at O–H and loses Cl as HCl; and in this step H₂O replaces the grafted group's Cl with OH, releasing HCl, helped by one H₂O from the gas, which passes the proton on", "sort": "co-reactant's ligand exchange", "process": "Steps of this sort occur in a co-reactant's half-cycle of atomic layer deposition. These molecules and this surface are one of many combinations that were calculated for comparison, and need not be a working process.", "equation": "O–MoCl₄* + H₂O + H₂O → O–MoCl₃(OH)* + HCl + H₂O", "notation": "A star marks what is bound to the surface. The atoms before a grafted atom count the surface's hydrogens that its ligands have taken, and it may be bonded to more. Energies from the gas include the helping molecule's own adsorption.", "surface": "α-cristobalite SiO₂(101) with 4.9 single silanols per nm², carrying the product of O–H* + MoCl₅ → O–MoCl₄* + HCl. Its Mo atom is bonded to one O of the face's own", "molecules": ["MoCl₅, molybdenum pentachloride", "H₂O, water", "HCl, hydrogen chloride"], "series": [{"series": "on α-cristobalite SiO₂(101) with 4.9 single silanols per nm²: first MCl₅ binds at O–H and loses Cl as HCl; and in this step H₂O replaces the grafted group's Cl with OH, releasing HCl, helped by one H₂O from the gas, which passes the proton on", "what_changes": "the central atom M", "here": "Mo"}, {"series": "on α-cristobalite SiO₂(101) with 4.9 single silanols per nm²: first a precursor of Mo binds at O–H and loses Cl as HCl; and in this step H₂O replaces the grafted group's Cl with OH, releasing HCl, helped by one H₂O from the gas, which passes the proton on", "what_changes": "the rest of the precursor", "here": "MoCl₅"}, {"series": "on α-cristobalite SiO₂(101) with 4.9 single silanols per nm²: first MoCl₅ binds at O–H and loses Cl as HCl; and in this step H₂O replaces the grafted group's Cl with OH, releasing HCl, with or without a helper, whose own adsorption counts in energies from the gas", "what_changes": "the helping molecule", "here": "one H₂O from the gas, which passes the proton on"}], "method": {"slab": "The slab was cut from the bulk crystal, with two sheets of tetrahedra. Its lowest layers are held at the bulk's places, and their cut bonds are capped with H. Its top was annealed with the learned potential PET-MAD-S 1.6, and r²SCAN+rVV10 then chose among several forms. The cell has r²SCAN+rVV10's own lattice constants. For this record DFT relaxed all but the 40 held atoms of the slab's 116 (MoSi₃₂H₁₅O₆₄Cl₄), in a periodic cell of 12.86 by 12.86 Å at 99° (1.63 nm²) that is 25 Å high.", "dft": "Plane-wave PAW DFT in our DFT code, with a cutoff of 540 eV (around which the plane waves fade out), the Γ point alone, Gaussian smearing of 0.01 eV and a dipole correction. Each gas is one molecule in a box, at the same cutoff. Structures were converged on r²SCAN+rVV10's own forces, to 0.03 eV/Å unless a doubt says otherwise, by our optimiser, in which a learned potential only chooses the next point. Each energy is then a single point with a search for lower electronic states, magnetic ones included. The values in HSE06-D3(BJ), rev-vdW-DF2 and RPBE are such single points on r²SCAN+rVV10's structures, and not those methods' own minima or saddles. RPBE has no dispersion term, so can put a state that dispersion binds, as it does a large adsorbed molecule, far too high.", "search": "Paths were searched with the potential PET-MAD (PET-MAD-S 1.6, learned from r²SCAN without spin), with D3(BJ) added. From 4 choices of reacting atoms it relaxed 285 poses with the bonds half made, tried to climb from 43 of them to saddles, and drove the bonds from 20 other starts, and found 38 paths, repeats included. A second learned potential made 174 further searches for saddles and relaxed 200 poses of the adsorbed gas. The path that is given began as the second potential's proposal. 7 of the lowest paths were then tried in DFT. The record gives one that runs downhill from the gas if there is one, and otherwise the lowest, preferring those without side reactions. Each saddle has a negative curvature in DFT, and was followed down on both sides. A lower path, or another reaction altogether, may exist. Any barrier between the gas and the path's start wasn't searched for in DFT. For the product, DFT also began from a like step's form, with this step's elements put in and relaxed on a learned potential.", "clusters": "A value “on a cluster” is the slab's in HSE06-D3(BJ), plus the named method's less HSE06-D3(BJ)'s on H5Cl4MoO3, which is cut from each structure around the reacting atoms, with H on its 1 cut bonds. A gas is its own cluster. Those runs are our DFT code's, all-electron and scalar-relativistic, with the functionals in x2c-TZVPPall with added diffuse functions, and with no counterpoise correction. CCSD(T) is on restricted Hartree–Fock orbitals, with a frozen core and frozen natural orbitals, in x2c-TZVPPall, and MP2 adds the step to x2c-QZVPPall with diffuse functions, without extrapolating. Whatever the cluster leaves out, such as most of a molecule's binding by dispersion, stays the hybrid's. As a test of the cut, the change from r²SCAN+rVV10 to HSE06-D3(BJ) in the barrier differs by 0.03 eV between cluster and slab, or 4% of that value.", "zero_point_terms": "They are harmonic, from the vibrations of 12 atoms at and around the reacting bonds, with all the others held. Each is for r²SCAN+rVV10's own states, and needn't suit a method whose value is between others.", "warnings": "The optimiser's points go through the program's interface for dynamics, which can warn of a trajectory's energy whenever the search jumps to an unrelated structure. A real change of electronic state at a given structure shows against its single point, and is then listed as a doubt."}, "known_errors": ["This sort of step missed our check against measurements. Against 4 measured apparent activation energies, of silanes with silica's OH and of water with Al–CH₃, with zero-point terms added, r²SCAN+rVV10 was off by 0.27 eV on average (31% of their mean size), and too low in 2. On the same structures the error was 0.26 eV (30%) in HSE06-D3(BJ), 0.28 eV (33%) in rev-vdW-DF2, 0.48 eV (56%) in RPBE. Of 5 differences over 0.3 eV between those cases, r²SCAN+rVV10 had the right sign in 3, and was off by 0.45 eV (55%) on average. One reference was measured in supercritical CO₂, and one is our slope through two measured rates. No barrier of a metal precursor, or on a nitride, was checked. As a rough test of energies, one molecule's ligand exchanges in r²SCAN+rVV10 released this share of a whole cycle's measured heat, which includes the film's condensation: 72% for Al₂O₃.", "In 97 random steps of this kind, searched with one potential, a second search with twice the tries found a path more than 0.1 eV lower, or one with no barrier, in 16, where barriers averaged 0.9 eV. Three slower ones hadn't ended, and neither search can find a mechanism that wasn't among its routes.", "On our structures, mostly of non-metals, VASP's single points repeated 133 of r²SCAN+rVV10's barriers to 0.008 eV on average (1% of their mean size), and 159 reaction energies to 0.012 eV (1%). A finer k-mesh moved such values by under 0.01 eV on average (under 1%), and by 0.17 eV at most.", "Energies are electronic ones, extrapolated to no smearing, with no zero-point, thermal or entropy terms and no spin–orbit coupling. They hold for this slab and coverage, and the slab's size wasn't varied for this case."], "doubts": ["Some of these results are doubtful; see the notes after them."], "reacting_bonds": {"site_and_mechanism": "at the grafted Mo, with H₂O passing the proton on", "bonds_to_form": ["H118–O120", "H121–Cl116", "Mo112–O117"], "bonds_to_break": ["O120–H121", "O117–H118"], "bonds_free_to_break_or_stay": ["Mo112–Cl116"]}, "outcome": "Two saddles were found on the path. The path's largest rise is from intermediate 2 to the products apart.", "values": [{"quantity": "barrier", "definition": "The energy of saddle 2 less that of intermediate 2. It's the path's largest rise from a minimum to a later saddle. In RPBE, another of the path's saddles or minima gives a larger value, which is the one given.", "eV": {"r²SCAN+rVV10": 0.89, "CCSD(T) on a cluster": 0.76, "HSE06-D3(BJ)": 0.93, "rev-vdW-DF2": 0.86, "RPBE": 0.84, "ωB97M-V on a cluster": 0.83}, "agreement": "The slab's 3 methods with dispersion span 0.07 eV, or 8% of r²SCAN+rVV10's value.", "zero_point_term_to_add_eV": {"r²SCAN+rVV10": -0.09}}, {"quantity": "saddle's energy from the gas", "definition": "The energy of saddle 2 less that of the reactants apart. It's negative where the saddle lies below the gas's level.", "eV": {"r²SCAN+rVV10": -0.81, "CCSD(T) on a cluster": -0.69, "HSE06-D3(BJ)": -0.58, "rev-vdW-DF2": -0.62, "RPBE": 0.29, "ωB97M-V on a cluster": -0.71}, "agreement": "The slab's 3 methods with dispersion agree on the sign, and span 0.23 eV, or 28% of r²SCAN+rVV10's value. RPBE, without dispersion, has the opposite sign to r²SCAN+rVV10.", "zero_point_term_to_add_eV": {"r²SCAN+rVV10": 0.07}}, {"quantity": "reverse barrier", "definition": "The energy of saddle 1 less that of intermediate 2. It's the largest such rise on the way back from the path's end.", "eV": {"r²SCAN+rVV10": 0.47, "CCSD(T) on a cluster": 0.47, "HSE06-D3(BJ)": 0.53, "rev-vdW-DF2": 0.48, "RPBE": 0.62, "ωB97M-V on a cluster": 0.5}, "agreement": "The slab's 3 methods with dispersion span 0.06 eV, or 13% of r²SCAN+rVV10's value.", "zero_point_term_to_add_eV": {"r²SCAN+rVV10": 0.02}}, {"quantity": "largest rise", "definition": "Each method's own largest rise from one state to a later one, between the reactants and the products, among the states that it calculated. In r²SCAN+rVV10 it's from intermediate 2 to the products apart.", "eV": {"r²SCAN+rVV10": 1.79, "CCSD(T) on a cluster": 1.54, "HSE06-D3(BJ)": 1.66, "rev-vdW-DF2": 1.59, "RPBE": 0.84, "ωB97M-V on a cluster": 1.6}, "agreement": "The slab's 3 methods with dispersion span 0.20 eV, or 11% of r²SCAN+rVV10's value.", "zero_point_term_to_add_eV": {"r²SCAN+rVV10": -0.22}}, {"quantity": "adsorption energy", "definition": "The energy of the path's start less that of the reactants apart. It's negative where the gas binds, before it reacts. Only places near the reacting sites were searched.", "eV": {"r²SCAN+rVV10": -1.52, "CCSD(T) on a cluster": -1.37, "HSE06-D3(BJ)": -1.34, "rev-vdW-DF2": -1.31, "RPBE": -0.55, "ωB97M-V on a cluster": -1.41}, "agreement": "The slab's 3 methods with dispersion agree on the sign, and span 0.21 eV, or 14% of r²SCAN+rVV10's value. RPBE, without dispersion, has the same sign as r²SCAN+rVV10.", "zero_point_term_to_add_eV": {"r²SCAN+rVV10": 0.21}}, {"quantity": "reaction energy", "definition": "The energy of the products apart less that of the reactants apart. It's negative where the step releases energy. The surface after was relaxed from this path's end, and may not be in its lowest form.", "eV": {"r²SCAN+rVV10": 0.09, "CCSD(T) on a cluster": 0.08, "HSE06-D3(BJ)": 0.15, "rev-vdW-DF2": 0.11, "RPBE": 0.05, "ωB97M-V on a cluster": 0.06}, "agreement": "The slab's 3 methods with dispersion agree on the sign, and span 0.06 eV. RPBE, without dispersion, has the same sign as r²SCAN+rVV10.", "zero_point_term_to_add_eV": {"r²SCAN+rVV10": -0.05}}, {"quantity": "reaction energy to the lowest product found", "definition": "The same equation's energy, to the lowest product found, which DFT relaxed from a form that this or a like step had reached. This case's series take this value. In it O98 is bonded to Si74 and Mo112; Mo112 is bonded to O98, O117, Cl115, Cl114 and Cl113; O117 is bonded to H119 and Mo112. It's the lower of the two in r²SCAN+rVV10, but in RPBE the product of the plain reaction energy lies lower.", "eV": {"r²SCAN+rVV10": -0.02, "HSE06-D3(BJ)": 0.06, "rev-vdW-DF2": 0.03, "RPBE": 0.14}, "agreement": "The slab's 3 methods with dispersion lie on both sides of zero, and span 0.08 eV."}, {"quantity": "reaction energy before anything leaves", "definition": "The energy of the path's end less that of the reactants apart.", "eV": {"r²SCAN+rVV10": -0.87, "CCSD(T) on a cluster": -0.74, "HSE06-D3(BJ)": -0.65, "rev-vdW-DF2": -0.71, "RPBE": 0.16, "ωB97M-V on a cluster": -0.75}, "agreement": "The slab's 3 methods with dispersion agree on the sign, and span 0.22 eV, or 25% of r²SCAN+rVV10's value. RPBE, without dispersion, has the opposite sign to r²SCAN+rVV10.", "zero_point_term_to_add_eV": {"r²SCAN+rVV10": 0.08}}, {"quantity": "desorption energy of what leaves", "definition": "The energy of the products apart less that of the path's end. It includes the surface's relaxation afterwards, and no barrier to it was searched for.", "eV": {"r²SCAN+rVV10": 0.96, "CCSD(T) on a cluster": 0.83, "HSE06-D3(BJ)": 0.8, "rev-vdW-DF2": 0.82, "RPBE": -0.11, "ωB97M-V on a cluster": 0.81}, "agreement": "The slab's 3 methods with dispersion agree on the sign, and span 0.16 eV, or 17% of r²SCAN+rVV10's value. RPBE, without dispersion, has the opposite sign to r²SCAN+rVV10.", "zero_point_term_to_add_eV": {"r²SCAN+rVV10": -0.14}}], "rate_constants": {"about": "log₁₀ of rates in s⁻¹ over one saddle at one site, by harmonic transition-state theory. Each takes its method's energies, and r²SCAN+rVV10's quantum vibrations of the atoms that the zero-point terms cover, with those under 50 cm⁻¹ raised to that. The spread is that of the methods with dispersion. It isn't the whole error, since tunnelling, other paths, anharmonic motion and the other atoms' entropy are left out. None is given where a barrier is too low for the theory, or from a molecule that the method binds by under 3kT. They haven't been checked against measurements, and aren't rates of growth or etching.", "tables": [{"of": "From intermediate 2 over saddle 2. In RPBE another saddle or minimum gives a larger rise, so there the step is probably slower. The products lie above this saddle, so the whole step can be far slower.", "rates": [{"celsius": 100, "log10_per_second": {"r²SCAN+rVV10": 2.8, "CCSD(T) on a cluster": 4.6, "HSE06-D3(BJ)": 2.4, "rev-vdW-DF2": 3.3, "RPBE": 4.3, "ωB97M-V on a cluster": 3.6}, "spread_in_decades": 2.2}, {"celsius": 200, "log10_per_second": {"r²SCAN+rVV10": 5.3, "CCSD(T) on a cluster": 6.7, "HSE06-D3(BJ)": 4.9, "rev-vdW-DF2": 5.7, "RPBE": 6.5, "ωB97M-V on a cluster": 5.9}, "spread_in_decades": 1.8}, {"celsius": 300, "log10_per_second": {"r²SCAN+rVV10": 6.9, "CCSD(T) on a cluster": 8.1, "HSE06-D3(BJ)": 6.6, "rev-vdW-DF2": 7.2, "RPBE": 7.9, "ωB97M-V on a cluster": 7.5}, "spread_in_decades": 1.5}, {"celsius": 400, "log10_per_second": {"r²SCAN+rVV10": 8.1, "CCSD(T) on a cluster": 9.1, "HSE06-D3(BJ)": 7.8, "rev-vdW-DF2": 8.4, "RPBE": 8.9, "ωB97M-V on a cluster": 8.5}, "spread_in_decades": 1.3}]}, {"of": "Backwards from intermediate 2 over saddle 1. The molecule can desorb instead, so this doesn't rank gases by how readily they react.", "rates": [{"celsius": 100, "log10_per_second": {"r²SCAN+rVV10": 5.6, "CCSD(T) on a cluster": 5.6, "HSE06-D3(BJ)": 4.9, "rev-vdW-DF2": 5.5, "RPBE": 3.6, "ωB97M-V on a cluster": 5.2}, "spread_in_decades": 0.7}, {"celsius": 200, "log10_per_second": {"r²SCAN+rVV10": 7.1, "CCSD(T) on a cluster": 7.0, "HSE06-D3(BJ)": 6.5, "rev-vdW-DF2": 6.9, "RPBE": 5.4, "ωB97M-V on a cluster": 6.7}, "spread_in_decades": 0.6}, {"celsius": 300, "log10_per_second": {"r²SCAN+rVV10": 8.0, "CCSD(T) on a cluster": 8.0, "HSE06-D3(BJ)": 7.5, "rev-vdW-DF2": 7.9, "RPBE": 6.6, "ωB97M-V on a cluster": 7.7}, "spread_in_decades": 0.5}, {"celsius": 400, "log10_per_second": {"r²SCAN+rVV10": 8.6, "CCSD(T) on a cluster": 8.6, "HSE06-D3(BJ)": 8.2, "rev-vdW-DF2": 8.5, "RPBE": 7.5, "ωB97M-V on a cluster": 8.4}, "spread_in_decades": 0.4}]}]}, "notes": ["Where two minima follow each other on the path, the saddle between them wasn't located. They can differ in conformation or in bonding."], "states": {"about": "All of these are r²SCAN+rVV10's, unless a key names another method. An atom's number is its place in the cell, and a bonded neighbour is any atom within about 1.3 times the sum of the covalent radii, which at a saddle can be a mere contact. Energies count from the surface before the step, with any arriving gas far away. An imaginary wavenumber is from DFT's curvature along a direction that the optimiser's model gave, so its size is a lower limit. Stiff vibrations are the harmonic ones above 1300 cm⁻¹, of the atoms around the reacting bonds alone. Atoms' moments are Hirshfeld's. A slab's gap and edges are those of the whole thin slab at its k-points, surface states and underside included, so they aren't the material's own. Where a molecule has no bound empty level, its LUMO is a state of its box. The dipole is the whole cell's, and is positive where its positive end is on top.", "in_order": [{"state": "the surface before the step", "is": "a minimum", "lengths_Å": {"Mo112–Cl116": 2.25}, "bonded_neighbours_Å": {"Mo112": "O98 1.79, Cl115 2.25, Cl116 2.25, Cl114 2.29, Cl113 2.39", "Cl116": "Mo112 2.25"}, "bader_charges_e": {"Mo112": 2.23, "Cl116": -0.42}, "moments_muB": {"cell": 1.0, "Mo112": 0.78}, "gap_eV": {"r²SCAN+rVV10": 0.9, "HSE06-D3(BJ)": 2.12}, "band_edges_from_the_vacuum_eV": {"r²SCAN+rVV10": {"highest_filled": -6.77, "lowest_empty": -5.87}, "HSE06-D3(BJ)": {"highest_filled": -7.68, "lowest_empty": -5.55}}, "dipole_e_Å": -0.21}, {"state": "the first arriving gas", "is": "a molecule of H₂O", "lengths_Å": {"O117–H118": 0.96}, "stiff_vibrations_per_cm": [1642, 3811, 3913], "bonded_neighbours_Å": {"O117": "H118 0.96, H119 0.96", "H118": "O117 0.96"}, "bader_charges_e": {"O117": -1.13, "H118": 0.57}, "homo_lumo_gap_eV": {"r²SCAN+rVV10": 7.22, "HSE06-D3(BJ)": 7.97}}, {"state": "the second arriving gas", "is": "a molecule of H₂O", "lengths_Å": {"O120–H121": 0.96}, "stiff_vibrations_per_cm": [1642, 3811, 3913], "bonded_neighbours_Å": {"O120": "H121 0.96, H122 0.96", "H121": "O120 0.96"}, "bader_charges_e": {"O120": -1.13, "H121": 0.57}, "homo_lumo_gap_eV": {"r²SCAN+rVV10": 7.22, "HSE06-D3(BJ)": 7.97}}, {"state": "the path's start", "is": "a minimum", "energy_eV": -1.52, "lengths_Å": {"H118–O120": 1.57, "H121–Cl116": 2.97, "Mo112–O117": 2.19, "O120–H121": 0.96, "O117–H118": 1.02, "Mo112–Cl116": 2.32}, "stiff_vibrations_per_cm": [1638, 1662, 2807, 3695, 3781, 3829], "bonded_neighbours_Å": {"Mo112": "O98 1.79, O117 2.19, Cl116 2.32, Cl115 2.32, Cl114 2.34, Cl113 2.36", "Cl116": "Mo112 2.32", "O117": "H119 0.96, H118 1.02, Mo112 2.19", "H118": "O117 1.02", "O120": "H121 0.96, H122 0.97", "H121": "O120 0.96"}, "bader_charges_e": {"Mo112": 2.32, "Cl116": -0.49, "O117": -1.22, "H118": 0.66, "O120": -1.16, "H121": 0.6, "sum over the atoms from the gas": 0.11}, "moments_muB": {"cell": 1.0, "Mo112": 0.79}, "gap_eV": {"r²SCAN+rVV10": 0.91, "HSE06-D3(BJ)": 2.15}, "dipole_e_Å": 0.24}, {"state": "saddle 1", "is": "a saddle", "energy_eV": -1.23, "lengths_Å": {"H118–O120": 1.03, "H121–Cl116": 2.03, "Mo112–O117": 1.97, "O120–H121": 1.0, "O117–H118": 1.63, "Mo112–Cl116": 2.4}, "angles_deg": {"H121–O120–H118": 99, "O117–H118–O120": 155, "O120–H121–Cl116": 145, "Mo112–Cl116–H121": 96, "H118–O117–Mo112": 109, "Cl116–Mo112–O117": 80}, "imaginary_wavenumber_per_cm": 94, "stiff_vibrations_per_cm": [1572, 1719, 2686, 3022, 3157, 3763], "bonded_neighbours_Å": {"Mo112": "O98 1.83, O117 1.97, Cl115 2.31, Cl113 2.36, Cl116 2.40, Cl114 2.42", "Cl116": "Mo112 2.40", "O117": "H119 0.97, Mo112 1.97", "H118": "O120 1.03", "O120": "H121 1.00, H122 1.01, H118 1.03", "H121": "O120 1.00"}, "bader_charges_e": {"Mo112": 2.35, "Cl116": -0.56, "O117": -1.13, "H118": 0.67, "O120": -1.21, "H121": 0.64}, "moments_muB": {"cell": 1.0, "Mo112": 0.8}, "gap_eV": {"r²SCAN+rVV10": 1.02, "HSE06-D3(BJ)": 2.26}, "dipole_e_Å": 0.07}, {"state": "intermediate 1", "is": "a minimum", "energy_eV": -1.69, "lengths_Å": {"H118–O120": 1.04, "H121–Cl116": 2.21, "Mo112–O117": 1.84, "O120–H121": 0.99, "O117–H118": 3.32, "Mo112–Cl116": 2.41}}, {"state": "intermediate 2", "is": "a minimum", "energy_eV": -1.7, "lengths_Å": {"H118–O120": 1.02, "H121–Cl116": 2.06, "Mo112–O117": 1.84, "O120–H121": 1.0, "O117–H118": 3.42, "Mo112–Cl116": 2.53}, "stiff_vibrations_per_cm": [1607, 1687, 2560, 2744, 3143, 3813], "bonded_neighbours_Å": {"Mo112": "O98 1.84, O117 1.84, Cl115 2.29, Cl113 2.38, Cl114 2.44, Cl116 2.53", "Cl116": "Mo112 2.53", "O117": "H119 0.96, Mo112 1.84", "H118": "O120 1.02", "O120": "H121 1.00, H118 1.02, H122 1.03", "H121": "O120 1.00"}, "bader_charges_e": {"Mo112": 2.39, "Cl116": -0.65, "O117": -1.04, "H118": 0.63, "O120": -1.22, "H121": 0.64}, "moments_muB": {"cell": 1.0, "Mo112": 0.81}, "gap_eV": {"r²SCAN+rVV10": 1.51, "HSE06-D3(BJ)": 2.78}, "dipole_e_Å": 0.05}, {"state": "saddle 2", "is": "a saddle", "energy_eV": -0.81, "lengths_Å": {"H118–O120": 0.97, "H121–Cl116": 1.29, "Mo112–O117": 1.81, "O120–H121": 2.48, "O117–H118": 2.88, "Mo112–Cl116": 2.78}, "angles_deg": {"H121–O120–H118": 84, "O117–H118–O120": 64, "O120–H121–Cl116": 116, "Mo112–Cl116–H121": 97, "H118–O117–Mo112": 100, "Cl116–Mo112–O117": 77}, "imaginary_wavenumber_per_cm": 180, "stiff_vibrations_per_cm": [1608, 2835, 2992, 3657, 3860], "bonded_neighbours_Å": {"Mo112": "O117 1.81, O98 1.85, Cl115 2.25, Cl113 2.37, Cl114 2.40, Cl116 2.78", "Cl116": "H121 1.29, Mo112 2.78", "O117": "H119 1.00, Mo112 1.81", "H118": "O120 0.97", "O120": "H122 0.96, H118 0.97", "H121": "Cl116 1.29"}, "bader_charges_e": {"Mo112": 2.35, "Cl116": -0.28, "O117": -1.04, "H118": 0.62, "O120": -1.19, "H121": 0.36}, "moments_muB": {"cell": 1.0, "Mo112": 0.78}, "gap_eV": {"r²SCAN+rVV10": 1.41, "HSE06-D3(BJ)": 2.66}, "dipole_e_Å": 0.29}, {"state": "the path's end", "is": "a minimum", "energy_eV": -0.87, "lengths_Å": {"H118–O120": 0.97, "H121–Cl116": 1.31, "Mo112–O117": 1.8, "O120–H121": 3.53, "O117–H118": 2.75, "Mo112–Cl116": 2.84}, "stiff_vibrations_per_cm": [1643, 2560, 2638, 3631, 3839], "bonded_neighbours_Å": {"Mo112": "O117 1.80, O98 1.87, Cl115 2.25, Cl113 2.37, Cl114 2.40, Cl116 2.84", "Cl116": "H121 1.31, Mo112 2.84", "O117": "H119 1.03, Mo112 1.80", "H118": "O120 0.97", "O120": "H122 0.96, H118 0.97", "H121": "Cl116 1.31"}, "bader_charges_e": {"Mo112": 2.36, "Cl116": -0.32, "O117": -1.03, "H118": 0.62, "O120": -1.15, "H121": 0.38}, "moments_muB": {"cell": 1.0, "Mo112": 0.79}, "gap_eV": {"r²SCAN+rVV10": 1.44, "HSE06-D3(BJ)": 2.68}, "dipole_e_Å": 0.22}, {"state": "the surface after the step", "is": "a minimum", "lengths_Å": {"Mo112–O117": 1.87}, "stiff_vibrations_per_cm": [3708], "bonded_neighbours_Å": {"Mo112": "O98 1.80, O117 1.87, Cl115 2.26, Cl114 2.30, Cl113 2.37", "O117": "H119 0.97, Mo112 1.87"}, "bader_charges_e": {"Mo112": 2.35, "O117": -1.04}, "moments_muB": {"cell": 1.0, "Mo112": 0.8}, "gap_eV": {"r²SCAN+rVV10": 0.96, "HSE06-D3(BJ)": 2.23}, "band_edges_from_the_vacuum_eV": {"r²SCAN+rVV10": {"highest_filled": -6.66, "lowest_empty": -5.7}, "HSE06-D3(BJ)": {"highest_filled": -7.6, "lowest_empty": -5.38}}, "dipole_e_Å": -0.14}, {"state": "the first leaving gas", "is": "a molecule of HCl", "lengths_Å": {"H121–Cl116": 1.28}, "stiff_vibrations_per_cm": [2970], "bonded_neighbours_Å": {"Cl116": "H121 1.28", "H121": "Cl116 1.28"}, "bader_charges_e": {"Cl116": -0.29, "H121": 0.29}, "homo_lumo_gap_eV": {"r²SCAN+rVV10": 7.77, "HSE06-D3(BJ)": 8.29}}, {"state": "the second leaving gas", "is": "a molecule of H₂O", "lengths_Å": {"H118–O120": 0.96}, "stiff_vibrations_per_cm": [1642, 3809, 3912], "bonded_neighbours_Å": {"H118": "O120 0.96", "O120": "H122 0.96, H118 0.96"}, "bader_charges_e": {"H118": 0.57, "O120": -1.13}, "homo_lumo_gap_eV": {"r²SCAN+rVV10": 7.22, "HSE06-D3(BJ)": 7.97}}]}, "structures": {"about": "Positions in Å of the reacting groups and the atoms that hold them, with the vacuum along +z. The slab is periodic in its plane, so two bonded atoms may be printed a cell apart. The minima and saddles are r²SCAN+rVV10's.", "the path's start": "O98 1.29 11.12 13.81; Mo112 1.06 10.93 15.57; Cl113 2.52 12.68 16.19; Cl114 -0.42 9.14 15.24; Cl115 2.79 9.44 16.02; Cl116 -0.73 12.36 15.95; O117 0.68 10.55 17.69; H118 -0.30 10.37 17.89; H119 1.19 9.79 18.01; O120 -1.83 10.03 17.99; H121 -2.32 10.86 17.95; H122 -1.98 9.62 17.13", "saddle 1": "O98 1.28 11.01 13.87; Mo112 0.78 10.72 15.61; Cl113 2.03 12.57 16.38; Cl114 -0.35 8.81 14.64; Cl115 2.52 9.37 16.31; Cl116 -1.10 12.20 15.51; O117 -0.24 10.06 17.16; H118 -1.75 9.70 16.68; H119 0.18 9.28 17.56; O120 -2.70 9.91 16.34; H121 -2.52 10.80 15.92; H122 -3.01 9.29 15.61", "saddle 2": "O98 1.33 11.04 13.92; Mo112 1.20 10.59 15.71; Cl113 2.43 12.54 16.28; Cl114 -0.23 8.82 14.96; Cl115 2.98 9.23 15.94; Cl116 -0.98 12.31 15.50; O117 0.36 10.39 17.31; H118 -2.06 9.10 16.44; H119 -0.61 10.17 17.45; O120 -2.16 9.76 17.15; H121 -1.88 11.40 15.31; H122 -2.79 9.41 17.78", "the path's end": "O98 1.21 11.01 13.92; Mo112 1.11 10.58 15.73; Cl113 2.21 12.62 16.25; Cl114 -0.18 8.67 15.05; Cl115 3.00 9.37 15.98; Cl116 -1.41 11.86 15.43; O117 0.33 10.39 17.34; H118 -1.86 8.84 16.74; H119 -0.58 9.98 17.59; O120 -1.89 9.23 17.63; H121 -1.96 11.03 14.59; H122 -1.88 8.48 18.23"}, "notes_on_the_results": {"doubts": ["At saddle 2 none of the step's own bonds is clearly forming or breaking: each is either well beyond a bond's length or little changed by the unstable mode, in which H121 moves most. So it's either a very loose saddle or that of another motion on the way, such as a group's turning. Values that rest on it are this path's, and a better path may lie lower.", "The barrier counts from intermediate 2, in which a bond has already changed, and which lies 0.19 eV below the whole adsorbed gas."]}, "run_times": ["search for the lowest product with the learned potential PET-MAD and D3(BJ), 2 runs (118 to 122 atoms): 513 to 700 s each on 16 vCPUs (AMD EPYC).", "first guesses at the step's saddles with the learned potential PET-MAD and D3(BJ), 2 runs (118 to 122 atoms): 282 to 398 s each on 16 vCPUs (AMD EPYC, Intel Xeon).", "relaxations with a learned potential, and not DFT, 3 runs (116 to 122 atoms): 28 to 61 s each on one shared H100.", "checks of the proposed structures with the learned potential PET-MAD and D3(BJ), 3 runs (118 to 122 atoms): 42 to 421 s each on 8 vCPUs (AMD EPYC).", "r²SCAN+rVV10 relaxation in our DFT code, with the learned potential PET-MAD choosing the steps, 17 runs (112 to 122 atoms): 25 to 291 s each on 16 vCPUs (AMD EPYC, AMD EPYC 9755, Intel Xeon 6975P-C).", "r²SCAN+rVV10 single point in our DFT code, with a search for lower electronic states, 23 runs (112 to 122 atoms): 40 to 347 s each on 16 vCPUs (AMD EPYC, AMD EPYC 9755, Intel Xeon, Intel Xeon 6975P-C).", "r²SCAN+rVV10 relaxation of a molecule in our DFT code, with the learned potential PET-MAD choosing the steps, 4 runs (2 to 6 atoms): 12 to 64 s each on 8 vCPUs (AMD EPYC).", "r²SCAN+rVV10 single point of a molecule in our DFT code, with a search for lower electronic states, 4 runs (2 to 6 atoms): 15 to 55 s each on 8 vCPUs (AMD EPYC).", "search for the step's paths with the learned potential PET-MAD and D3(BJ) (122 atoms): 7,752 s on 16 vCPUs (AMD EPYC).", "searches for saddles and their ends with a learned potential, and not DFT, 3 runs (122 atoms): 67 to 246 s each on one shared H100.", "turning groups about their bonds, with no energies: 2 s on 4 vCPUs (AMD EPYC).", "r²SCAN+rVV10 search for saddles and their ends in our DFT code, with the learned potential PET-MAD choosing the steps (122 atoms): 7,078 s on 16 vCPUs (AMD EPYC).", "rev-vdW-DF2 single point in our DFT code, with a search for lower electronic states, 2 runs (116 to 117 atoms): 112 to 125 s each on 16 vCPUs (AMD EPYC, AMD EPYC 9755).", "RPBE single point in our DFT code, with a search for lower electronic states, 2 runs (116 to 117 atoms): 74 to 97 s each on 16 vCPUs (AMD EPYC, AMD EPYC 9755).", "HSE06-D3(BJ) single point in our DFT code, with a search for lower electronic states (117 atoms): 14 s on one H100.", "rev-vdW-DF2 single point of a molecule in our DFT code, with a search for lower electronic states, 3 runs (2 to 3 atoms): 11 to 20 s each on 8 vCPUs (AMD EPYC).", "RPBE single point of a molecule in our DFT code, with a search for lower electronic states, 3 runs (2 to 3 atoms): 6 to 10 s each on 8 vCPUs (AMD EPYC).", "HSE06-D3(BJ) single point of a molecule in our DFT code, with a search for lower electronic states, 3 runs (2 to 3 atoms): 12 to 18 s each on 8 vCPUs (AMD EPYC).", "HSE06-D3(BJ) single point in our DFT code, with a search for lower electronic states (116 atoms): 20 s on one H200.", "rev-vdW-DF2 single points on 6 structures in our DFT code, with a search for lower electronic states (122 atoms): 521 s on 16 vCPUs (AMD EPYC).", "RPBE single points on 6 structures in our DFT code, with a search for lower electronic states (122 atoms): 382 s on 16 vCPUs (AMD EPYC).", "HSE06-D3(BJ) single points on 6 structures in our DFT code, with a search for lower electronic states (122 atoms): 100 s on one H200.", "r²SCAN+rVV10 force constants by finite differences in our DFT code, 7 runs (116 to 122 atoms): 734 to 1,749 s each on 16 vCPUs (AMD EPYC).", "r²SCAN+rVV10 force constants by finite differences in our DFT code, 3 runs (2 to 3 atoms): 32 to 63 s each on 8 vCPUs (AMD EPYC).", "single points of a molecule or a capped cluster in HSE06-D3(BJ), ωB97M-V, r²SCAN+rVV10, in a triple-zeta basis, in our DFT code, 10 runs (2 to 13 atoms): 4 to 105 s each on 8 vCPUs (AMD EPYC).", "CCSD(T) of a molecule or a capped cluster in a triple-zeta basis, with MP2 in a quadruple-zeta one, in our DFT code, 7 runs (7 to 13 atoms): 468 to 1,295 s each on 16 vCPUs (AMD EPYC, Intel Xeon).", "CCSD(T) of a molecule or a capped cluster in a triple-zeta basis, with MP2 in a quadruple-zeta one, in our DFT code, 3 runs (2 to 3 atoms): 4 to 5 s each on 8 vCPUs (AMD EPYC)."]}